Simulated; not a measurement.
{"material": "amorphous SiO₂/largely crystalline HfO₂ with an oxide layer of In, at 10.9×10¹⁴ cations/cm²", "family": "thinner and thicker dipole layers between amorphous silica and largely crystalline hafnia", "design": {"dopant": "In", "codopant": null, "share": 50, "cations": 12}, "added_cations_1e14_per_cm2": {"In": 10.88}, "method": "Learned potentials made this structure. NEP89 quenched the two films, and PET-MAD relaxed them, and then, with every mass set to 25 u, melted the middle of the stack at 5000 K, held it at 3200 K for 4.5 ps, cooled it to 1400 K in 9 ps and then to 100 K, and relaxed it. r²SCAN at 500 eV (PAW, Γ point, dipole correction) then relaxed it for up to 12 steps, towards 0.12 eV/Å. Atoms tagged 0 stayed where the potentials put them, and those tagged 2 moved as one body. The undoped stacks' and crystalline oxides' values were calculated beforehand in the DFT code, with the same PAW files. A threshold shift is the vacuum step of a blank, which is the same stack with a layer of HfO₂, less this stack's. The blank's layer has as many cations as this one. What HSE06 adds to the blank is taken from a blank with eight. No cell was tested for whether bonds still join the silica to the hafnia.", "check_against_measurements": "At this dose the method failed its check. With La, Al and Y, mean shifts from the blank were 0.37 V off, where predicting no shift gives 0.29, though the three came out in the measured order. From the stack with no layer, which wasn't the check's zero, they were 0.20 V off. The measured values were interpolated or scaled from other doses, and the other elements and quantities are unchecked at this one. No measured shift was compared for In.", "limits": "There is no silicon channel, gate metal or fixed charge, and the layer was put at the interface by hand. The potentials have no explicit long-range electrostatics. PET-MAD's energies favour large dipoles more than r²SCAN's do, so it probably exaggerates differences between layers. The slab's free faces can set its gap. The melt's height is fixed by an assumed volume for each oxide, which the added thickness mostly repeats.", "note": "This is one small glass. Its step scatters from glass to glass by 0.6 to 1.2 V, depending on the layer, so only the mean of many is a prediction. A state's shares are as the DFT code divides it among the atoms, and another division would give other shares.", "zero_of_the_shifts": "The blank only adds HfO₂ to HfO₂, which should shift nothing, yet its vacuum step lies 0.41 ± 0.05 V from that of the stack with no layer, for an unknown cause. So the zero of these shifts is unsure by about that much, and those from the blank were mostly more negative than the measured ones. This layer's mean shift is negative from the blank and positive from the stack with no layer, so the calculation doesn't show which way it moves a threshold.", "threshold_shift_of_all_cells_V": {"mean": -0.212, "standard_error": 0.07, "cells": 126, "mean_from_the_stack_with_no_layer": 0.197}, "r2SCAN": {"vacuum_step_hafnia_less_silica_eV": -1.047, "slab_gap_eV": 2.691, "highest_filled_state_shares": {"O": 0.95, "Si": 0.0, "Hf": 0.04, "In": 0.01}, "lowest_empty_state_shares": {"O": 0.57, "Si": 0.03, "Hf": 0.04, "In": 0.36}, "threshold_shift_V": -0.478, "largest_force_left_eV_per_angstrom": 0.076, "dopants": {"In": {"effective_coordination_number": 4.92, "oxygen_bond_angstrom": 2.13, "share_of_its_oxygens_on_Si": 0.36, "share_of_its_oxygens_on_Hf": 0.62}}, "Si_O_Si_bridges": 39, "oxygens_on_one_Si": 18, "O_O_bonds": 0}, "structure_from_the_learned_potentials": {"cell_angstrom": [10.5, 10.5, 30.0], "elements": "O O Si Si O O O O O Si O O O Si Si Si O O Si O Si O O Si O Si O Si O O O O O O O Si Si O Si O Si Si Si O O O Si Si O Si O O O O Si O O Si O O O O O O Si O O O O O Si O Hf O O O O Hf Hf Hf O O O O O Hf O Hf O Hf O O O O Hf Hf O O Hf O O O Hf Hf Hf O O O O Hf O O Hf O O Hf Hf O O O O O O O O Hf O Hf O O O O Hf O O O Hf Hf O Hf O O Hf O O O In O O O O In In In In O O In O In O O O In O In In O O O O In In O", "tags": "010111000101001111101011001110110110000000100001010000011011101101010011221212221111212121112222121211121222112221121122122111121112122122211212111111111111111111111111111111", "positions_angstrom": [[4.548, 9.423, 6.202], [9.922, 3.739, 9.078], [1.286, 8.733, 8.811], [2.358, 2.07, 9.211], [5.304, 9.857, 16.721], [0.009, 0.939, 10.919], [8.358, 1.677, 8.373], [8.595, 7.397, 7.666], [8.01, 4.345, 7.478], [4.457, 6.039, 10.213], [7.079, 8.586, 5.713], [2.601, 1.002, 10.386], [4.397, 6.359, 8.589], [4.321, 5.8, 7.093], [5.165, 8.652, 17.769], [1.395, 0.188, 11.159], [8.663, 8.369, 10.168], [2.06, 2.261, 14.877], [9.596, 4.636, 10.358], [0.946, 1.65, 8.355], [9.336, 7.348, 9.117], [2.76, 8.645, 8.124], [6.286, 1.098, 9.799], [7.926, 5.355, 13.84], [8.089, 6.135, 5.486], [7.242, 4.876, 6.133], [9.05, 5.551, 18.942], [6.142, 1.043, 11.405], [3.8, 8.894, 18.712], [6.336, 0.711, 5.231], [1.69, 10.479, 12.745], [5.29, 7.265, 10.961], [6.229, 2.314, 7.27], [6.197, 2.57, 11.926], [4.464, 4.457, 16.271], [0.662, 1.818, 6.744], [0.393, 9.435, 6.137], [3.767, 2.085, 8.204], [6.037, 2.273, 5.672], [2.039, 2.406, 6.168], [8.977, 3.139, 7.942], [6.831, 1.205, 8.27], [6.287, 0.481, 16.03], [0.237, 0.528, 5.838], [6.647, 10.227, 7.65], [4.456, 2.57, 5.532], [3.451, 2.866, 6.787], [7.71, 9.827, 13.383], [1.895, 8.942, 5.695], [1.905, 4.613, 11.15], [9.952, 2.892, 6.659], [6.951, 3.549, 5.161], [3.434, 4.455, 7.069], [9.718, 8.455, 5.543], [8.378, 7.651, 6.078], [4.468, 4.031, 13.173], [2.215, 3.509, 9.97], [3.227, 8.516, 6.55], [4.973, 0.111, 11.937], [0.456, 5.294, 10.88], [7.606, 0.52, 12.163], [3.613, 6.975, 6.222], [7.112, 5.658, 15.186], [5.285, 4.679, 10.61], [6.135, 9.835, 6.152], [8.713, 5.941, 9.872], [0.512, 7.299, 8.988], [8.751, 3.753, 11.371], [0.296, 9.447, 7.75], [5.799, 5.492, 6.527], [5.634, 4.082, 12.104], [1.402, 9.285, 10.317], [1.512, 0.199, 23.31], [5.347, 8.954, 22.83], [9.305, 7.269, 20.944], [0.144, 0.203, 24.782], [9.064, 2.13, 18.971], [9.349, 1.949, 24.41], [1.511, 7.2, 23.308], [9.349, 8.948, 24.412], [3.972, 7.266, 20.779], [8.983, 9.021, 18.92], [1.308, 7.206, 20.993], [7.555, 0.723, 17.045], [5.392, 7.202, 24.788], [2.506, 7.044, 19.286], [8.204, 0.199, 24.838], [5.075, 5.43, 20.694], [2.624, 1.949, 23.026], [10.345, 5.468, 20.704], [3.662, 5.404, 19.141], [4.042, 3.668, 20.994], [0.145, 7.202, 24.783], [8.204, 3.7, 24.837], [4.096, 8.948, 24.413], [6.761, 7.2, 23.314], [6.392, 5.462, 19.042], [0.097, 5.455, 22.825], [2.49, 0.271, 19.539], [7.872, 1.95, 23.026], [1.886, 7.05, 17.285], [1.159, 9.168, 19.019], [7.696, 3.744, 19.41], [1.512, 3.7, 23.309], [5.159, 8.921, 20.786], [8.203, 7.199, 24.839], [5.392, 0.201, 24.787], [7.873, 5.45, 23.025], [10.405, 0.618, 16.384], [5.094, 1.93, 20.706], [7.875, 8.949, 23.026], [5.393, 3.701, 24.789], [4.096, 5.449, 24.415], [9.087, 4.267, 14.045], [1.189, 3.723, 21.192], [4.097, 1.948, 24.415], [6.082, 5.262, 16.851], [6.479, 7.222, 21.166], [0.097, 8.954, 22.826], [5.346, 5.454, 22.831], [3.948, 0.073, 20.907], [0.144, 3.701, 24.781], [2.951, 3.7, 24.837], [6.48, 0.091, 21.133], [0.031, 3.799, 16.391], [10.333, 2.03, 20.679], [6.517, 3.835, 21.154], [6.761, 0.198, 23.315], [6.308, 8.845, 18.977], [9.282, 0.257, 20.836], [1.115, 5.343, 19.086], [2.952, 0.199, 24.837], [0.546, 3.894, 14.34], [0.097, 1.954, 22.824], [2.625, 8.95, 23.022], [1.296, 0.161, 21.182], [9.348, 5.449, 24.411], [6.76, 3.7, 23.314], [5.345, 1.955, 22.831], [0.94, 0.579, 14.535], [1.224, 1.868, 19.216], [2.951, 7.199, 24.836], [10.337, 9.023, 20.689], [2.624, 5.45, 23.024], [2.992, 5.826, 10.895], [7.521, 3.802, 17.316], [10.4, 9.202, 17.244], [6.834, 5.134, 12.597], [9.188, 3.771, 20.865], [8.693, 6.666, 13.18], [10.165, 1.957, 13.868], [4.046, 3.004, 14.893], [7.74, 0.312, 19.283], [0.029, 5.722, 17.228], [9.987, 7.685, 14.459], [1.08, 9.012, 15.23], [6.501, 2.047, 19.33], [4.713, 8.687, 12.536], [1.67, 4.025, 12.647], [2.494, 7.339, 15.346], [5.312, 7.199, 17.138], [6.91, 10.322, 14.671], [6.84, 8.594, 12.781], [2.53, 3.618, 19.486], [9.266, 9.546, 13.694], [9.094, 2.289, 16.874], [9.218, 1.932, 12.03], [5.44, 1.736, 15.593], [3.875, 7.663, 13.983], [3.734, 1.841, 19.117], [9.519, 7.44, 16.506], [7.496, 7.166, 11.389], [7.806, 7.227, 19.458], [0.88, 5.975, 14.788]]}, "structure_after_r2SCAN": {"cell_angstrom": [10.5, 10.5, 30.0], "elements": "O O Si Si O O O O O Si O O O Si Si Si O O Si O Si O O Si O Si O Si O O O O O O O Si Si O Si O Si Si Si O O O Si Si O Si O O O O Si O O Si O O O O O O Si O O O O O Si O Hf O O O O Hf Hf Hf O O O O O Hf O Hf O Hf O O O O Hf Hf O O Hf O O O Hf Hf Hf O O O O Hf O O Hf O O Hf Hf O O O O O O O O Hf O Hf O O O O Hf O O O Hf Hf O Hf O O Hf O O O In O O O O In In In In O O In O In O O O In O In In O O O O In In O", "tags": "010111000101001111101011001110110110000000100001010000011011101101010011221212221111212121112222121211121222112221121122122111121112122122211212111111111111111111111111111111", "positions_angstrom": [[4.548, 9.423, 6.202], [9.932, 3.738, 9.067], [1.286, 8.733, 8.811], [2.372, 2.071, 9.184], [5.433, 10.126, 16.44], [0.107, 0.968, 10.882], [8.358, 1.677, 8.373], [8.595, 7.397, 7.666], [8.01, 4.345, 7.478], [4.524, 6.083, 10.186], [7.079, 8.586, 5.713], [2.673, 0.982, 10.317], [4.397, 6.359, 8.589], [4.321, 5.8, 7.093], [5.345, 8.888, 17.462], [1.478, 0.195, 11.114], [8.698, 8.42, 10.124], [2.23, 2.381, 14.771], [9.668, 4.68, 10.328], [0.946, 1.65, 8.355], [9.353, 7.375, 9.099], [2.76, 8.645, 8.124], [6.241, 1.146, 9.769], [8.072, 5.474, 13.716], [8.089, 6.135, 5.486], [7.242, 4.876, 6.133], [9.281, 5.783, 18.674], [6.212, 1.142, 11.375], [3.986, 9.14, 18.392], [6.336, 0.711, 5.231], [1.857, 10.516, 12.67], [5.348, 7.335, 10.877], [6.229, 2.314, 7.27], [6.346, 2.671, 11.862], [4.573, 4.601, 16.149], [0.662, 1.818, 6.744], [0.393, 9.435, 6.137], [3.767, 2.085, 8.204], [6.037, 2.273, 5.672], [2.039, 2.406, 6.168], [8.977, 3.139, 7.942], [6.831, 1.205, 8.27], [6.492, 0.689, 15.778], [0.237, 0.528, 5.838], [6.647, 10.227, 7.65], [4.456, 2.57, 5.532], [3.451, 2.866, 6.787], [7.849, 9.875, 13.197], [1.895, 8.942, 5.695], [1.992, 4.643, 11.074], [9.952, 2.892, 6.659], [6.951, 3.549, 5.161], [3.434, 4.455, 7.069], [9.718, 8.455, 5.543], [8.378, 7.651, 6.078], [4.578, 4.166, 13.045], [2.261, 3.517, 9.918], [3.227, 8.516, 6.55], [5.044, 0.261, 11.988], [0.547, 5.325, 10.802], [7.696, 0.578, 12.009], [3.613, 6.975, 6.222], [7.208, 5.898, 14.989], [5.404, 4.746, 10.517], [6.135, 9.835, 6.152], [8.762, 5.966, 9.85], [0.512, 7.299, 8.988], [8.878, 3.821, 11.401], [0.296, 9.447, 7.75], [5.799, 5.492, 6.527], [5.766, 4.177, 12.011], [1.429, 9.273, 10.313], [1.818, 0.47, 22.992], [5.653, 9.224, 22.513], [9.581, 7.521, 20.633], [0.449, 0.474, 24.465], [9.301, 2.375, 18.689], [9.655, 2.219, 24.092], [1.817, 7.47, 22.991], [9.655, 9.218, 24.095], [4.25, 7.538, 20.475], [9.213, 9.264, 18.653], [1.59, 7.456, 20.712], [7.73, 0.954, 16.809], [5.698, 7.473, 24.471], [2.756, 7.311, 19.019], [8.51, 0.469, 24.521], [5.334, 5.695, 20.4], [2.93, 2.22, 22.708], [10.611, 5.716, 20.426], [3.918, 5.678, 18.843], [4.318, 3.931, 20.67], [0.45, 7.472, 24.466], [8.509, 3.97, 24.519], [4.402, 9.218, 24.096], [7.066, 7.47, 22.997], [6.632, 5.734, 18.742], [0.402, 5.726, 22.508], [2.743, 0.519, 19.217], [8.178, 2.22, 22.709], [2.015, 7.309, 17.053], [1.398, 9.4, 18.753], [7.965, 4.005, 19.127], [1.817, 3.97, 22.992], [5.434, 9.182, 20.484], [8.509, 7.469, 24.522], [5.698, 0.472, 24.47], [8.178, 5.721, 22.708], [10.57, 0.753, 16.202], [5.336, 2.186, 20.392], [8.18, 9.219, 22.709], [5.698, 3.972, 24.471], [4.402, 5.719, 24.097], [9.182, 4.364, 14.044], [1.484, 3.978, 20.876], [4.403, 2.218, 24.098], [6.204, 5.47, 16.641], [6.768, 7.497, 20.849], [0.403, 9.224, 22.509], [5.652, 5.724, 22.514], [4.226, 0.332, 20.564], [0.449, 3.971, 24.464], [3.257, 3.971, 24.519], [6.764, 0.337, 20.809], [0.292, 3.942, 16.26], [10.619, 2.283, 20.37], [6.806, 4.138, 20.844], [7.067, 0.469, 22.998], [6.514, 9.069, 18.633], [9.561, 0.517, 20.54], [1.365, 5.593, 18.808], [3.258, 0.469, 24.52], [0.674, 4.012, 14.231], [0.402, 2.225, 22.506], [2.931, 9.22, 22.705], [1.583, 0.433, 20.867], [9.654, 5.72, 24.094], [7.066, 3.97, 22.997], [5.651, 2.225, 22.513], [1.128, 0.721, 14.424], [1.48, 2.111, 18.888], [3.257, 7.47, 24.518], [10.593, 9.281, 20.412], [2.93, 5.72, 22.707], [3.072, 5.852, 10.864], [7.719, 4.042, 17.034], [10.63, 9.317, 17.008], [6.97, 5.226, 12.479], [9.474, 4.017, 20.566], [8.867, 6.725, 12.997], [10.296, 2.067, 13.788], [4.183, 3.158, 14.765], [7.998, 0.564, 19.003], [0.213, 5.903, 16.996], [10.154, 7.808, 14.236], [1.252, 9.144, 15.026], [6.748, 2.316, 19.046], [4.799, 8.802, 12.397], [1.803, 4.055, 12.561], [2.66, 7.456, 15.146], [5.427, 7.435, 16.816], [7.16, 10.421, 14.516], [6.918, 8.663, 12.666], [2.793, 3.876, 19.149], [9.414, 9.604, 13.418], [9.261, 2.483, 16.593], [9.316, 1.97, 11.972], [5.726, 1.953, 15.223], [3.999, 7.644, 13.745], [3.986, 2.1, 18.792], [9.656, 7.596, 16.273], [7.528, 7.194, 11.316], [8.064, 7.485, 19.142], [1.023, 6.096, 14.601]]}, "run_times": ["melt and quench of 2 cells with the learned potential PET-MAD, 64 runs (174 atoms): 3,226 to 5,689 s each on 4 vCPUs (AMD EPYC, Intel Xeon).", "r²SCAN relaxation, 127 runs (174 atoms): 132 to 1,174 s each on 16 vCPUs (AMD EPYC, Intel Xeon).", "HSE06 single point, 4 runs (174 atoms): 539 to 1,012 s each on 16 vCPUs (AMD EPYC, Intel Xeon)."]}